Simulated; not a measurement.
{"material": "amorphous SiO₂/largely crystalline HfO₂ with an oxide layer of 75% Y and 25% Tl", "family": "dipole layers between amorphous silica and largely crystalline hafnia", "design": {"dopant": "Tl", "codopant": "Y", "share": 75}, "added_cations_1e14_per_cm2": {"Tl": 1.81, "Y": 5.44}, "method": "Learned potentials made this structure. NEP89 quenched the two films, and PET-MAD relaxed them, and then, with every mass set to 25 u, melted the middle of the stack at 5000 K, held it at 3200 K for 4.5 ps, cooled it to 1400 K in 9 ps and then to 100 K, and relaxed it. r²SCAN at 500 eV (PAW, Γ point, dipole correction) then relaxed it for up to 12 steps, towards 0.12 eV/Å. Atoms tagged 0 stayed where the potentials put them, and those tagged 2 moved as one body. The undoped stacks' and crystalline oxides' values were calculated beforehand in the DFT code, with the same PAW files. A threshold shift is the vacuum step of a blank, which is the same stack with a layer of HfO₂, less this stack's.", "check_against_measurements": "This method missed its check: for six elements, differences between mean shifts were 0.32 V off, where 0.25 was allowed and predicting no change gives 0.44. That supports a large change's direction, and not its size. The other quantities are unchecked. No measured shift was compared for Tl. Measured with Y alone, in other stacks: −0.14 V for 0.1 nm of its oxide, and −0.22 V for 0.7 nm (Zheng et al., IEEE Transactions on Electron Devices, 2022).", "limits": "There is no silicon channel, gate metal or fixed charge, and the layer was put at the interface by hand. The potentials have no explicit long-range electrostatics. PET-MAD's energies favour large dipoles more than r²SCAN's do, so it probably exaggerates differences between layers. The slab's free faces can set its gap. The melt's height is fixed by an assumed volume for each oxide, which the added thickness mostly repeats.", "note": "This is one small glass. Its step scatters from glass to glass by 0.6 to 1.2 V, depending on the layer, so only the mean of many is a prediction. A state's shares are as the DFT code divides it among the atoms, and another division would give other shares.", "zero_of_the_shifts": "The blank only adds HfO₂ to HfO₂, which should shift nothing, yet its vacuum step lies 0.26 ± 0.05 V from that of the stack with no layer, for an unknown cause. So the zero of these shifts is unsure by about that much, and those from the blank were mostly more negative than the measured ones.", "threshold_shift_of_all_cells_V": {"mean": -0.614, "standard_error": 0.071, "cells": 126, "mean_from_the_stack_with_no_layer": -0.345}, "r2SCAN": {"vacuum_step_hafnia_less_silica_eV": -0.956, "slab_gap_eV": 4.205, "highest_filled_state_shares": {"Si": 0.0, "O": 0.94, "Hf": 0.04, "Y": 0.0, "Tl": 0.01}, "lowest_empty_state_shares": {"Si": 0.03, "O": 0.44, "Hf": 0.05, "Y": 0.14, "Tl": 0.34}, "threshold_shift_V": -1.446, "largest_force_left_eV_per_angstrom": 0.087, "dopants": {"Tl": {"effective_coordination_number": 4.62, "oxygen_bond_angstrom": 2.697, "share_of_its_oxygens_on_Si": 0.9, "share_of_its_oxygens_on_Hf": 0.2}, "Y": {"effective_coordination_number": 4.92, "oxygen_bond_angstrom": 2.226, "share_of_its_oxygens_on_Si": 0.62, "share_of_its_oxygens_on_Hf": 0.43}}, "Si_O_Si_bridges": 39, "oxygens_on_one_Si": 19, "O_O_bonds": 0}, "structure_from_the_learned_potentials": {"cell_angstrom": [10.5, 10.5, 29.0], "elements": "Si O O O O O Si Si Si O O Si O O O O Si O Si O O Si Si O O O Si O O Si O O Si Si O Si O Si O O Si Si Si O O O O O Si O O O O O O O O O Si O O O Si O Si O Si O O O Si O Hf Hf Hf O O O O O O O O O O O O Hf Hf Hf O O Hf Hf Hf O Hf Hf O Hf Hf O O O O O Hf O O O Hf Hf O Hf O O O Hf O Hf O O O O O O O O Hf O O O O O O Hf Hf Hf O Hf O O O O O O Y O O Y Tl Y Tl O O O Y Y O O Y O", "tags": "111000101110100101011000000101000111100011001001010100101011011010010101222211222112211111121122212121211122111121112212211112222212212122211122111111111111111111", "positions_angstrom": [[0.32, 0.112, 14.246], [8.87, 5.176, 9.768], [4.475, 10.126, 9.801], [1.648, 9.165, 5.497], [3.771, 7.743, 5.119], [7.476, 1.032, 5.76], [2.824, 4.905, 13.474], [8.667, 5.42, 8.173], [7.634, 5.206, 10.851], [7.644, 1.65, 18.634], [6.836, 9.308, 15.244], [5.131, 8.196, 5.906], [0.52, 0.229, 12.59], [7.151, 5.95, 8.053], [3.136, 3.356, 7.062], [3.757, 9.786, 18.032], [9.757, 3.975, 6.151], [7.987, 4.86, 12.371], [4.71, 3.02, 7.034], [4.21, 2.972, 10.951], [2.134, 4.009, 9.409], [0.182, 9.459, 6.113], [2.316, 7.725, 5.815], [6.136, 0.165, 7.782], [9.752, 8.157, 5.776], [8.655, 4.036, 7.339], [6.038, 0.501, 6.222], [3.713, 8.881, 12.11], [9.465, 2.635, 5.345], [2.616, 3.354, 10.846], [4.958, 1.707, 6.096], [1.26, 6.576, 5.396], [10.224, 6.617, 5.96], [3.45, 9.13, 10.573], [10.374, 7.109, 15.813], [5.572, 2.814, 10.087], [7.344, 3.026, 15.384], [5.891, 5.716, 7.064], [1.317, 1.88, 8.364], [0.708, 3.971, 6.868], [5.996, 10.454, 9.393], [8.277, 3.551, 16.598], [0.189, 0.71, 8.522], [9.818, 6.382, 7.532], [9.275, 10.15, 14.49], [0.458, 9.828, 7.689], [9.933, 0.17, 5.397], [6.328, 1.359, 10.233], [9.016, 1.282, 6.113], [1.85, 1.96, 11.169], [6.062, 6.858, 5.89], [10.34, 0.585, 10.095], [9.345, 1.273, 7.734], [4.539, 5.926, 7.956], [3.528, 7.698, 9.773], [2.402, 7.455, 7.425], [3.808, 8.521, 14.931], [9.585, 5.311, 5.222], [1.112, 0.531, 11.137], [2.298, 4.406, 12.007], [4.741, 8.423, 7.477], [2.011, 9.883, 10.454], [6.047, 1.053, 18.752], [5.104, 2.772, 8.578], [7.315, 8.234, 11.237], [5.697, 9.625, 5.4], [1.774, 3.389, 7.933], [2.391, 6.501, 13.58], [5.662, 4.224, 6.464], [6.544, 4.044, 10.417], [3.788, 7.325, 8.232], [6.993, 9.315, 10.01], [4.43, 4.597, 23.441], [7.93, 9.85, 23.459], [6.18, 1.933, 22.344], [7.93, 0.818, 22.067], [2.796, 7.433, 20.098], [9.643, 10.006, 20.129], [6.182, 8.555, 23.829], [4.431, 3.344, 21.856], [7.934, 8.599, 21.874], [0.948, 7.379, 18.328], [2.822, 6.622, 16.494], [6.178, 5.744, 23.874], [6.177, 0.499, 23.88], [4.472, 5.003, 13.407], [6.069, 2.146, 20.24], [0.889, 8.772, 19.795], [4.398, 8.804, 19.753], [6.254, 6.026, 18.648], [6.295, 7.482, 20.185], [4.43, 0.817, 22.059], [9.931, 6.236, 17.618], [0.88, 3.667, 19.642], [4.43, 9.851, 23.456], [0.93, 0.818, 22.06], [0.93, 4.599, 23.447], [2.764, 6.148, 18.394], [4.432, 8.597, 21.873], [7.915, 3.408, 19.743], [7.929, 4.597, 23.445], [6.966, 6.702, 10.739], [2.68, 0.501, 23.877], [6.285, 4.682, 20.109], [2.661, 9.981, 20.253], [2.613, 4.69, 19.926], [2.682, 7.187, 22.354], [9.677, 3.305, 23.82], [9.66, 7.505, 20.198], [9.554, 4.648, 19.321], [4.39, 3.529, 19.78], [2.643, 0.799, 18.752], [9.683, 8.558, 23.83], [8.098, 8.69, 19.616], [9.73, 2.235, 20.162], [8.772, 8.433, 11.888], [7.931, 6.073, 22.061], [9.679, 1.936, 22.348], [6.109, 10.064, 19.563], [9.682, 7.188, 22.355], [2.682, 5.746, 23.874], [9.268, 2.249, 16.916], [8.58, 9.837, 17.837], [8.012, 7.045, 18.124], [2.652, 2.221, 20.244], [2.681, 3.306, 23.812], [0.926, 3.345, 21.863], [9.681, 0.5, 23.881], [2.68, 1.934, 22.343], [7.93, 3.345, 21.859], [1.137, 4.871, 17.837], [9.68, 5.746, 23.875], [0.932, 6.07, 22.06], [6.596, 6.531, 14.554], [0.931, 8.596, 21.873], [9.75, 0.841, 18.596], [0.93, 9.852, 23.455], [6.181, 7.188, 22.353], [6.179, 3.303, 23.814], [1.785, 7.562, 15.176], [4.508, 4.918, 18.257], [5.987, 0.475, 17.166], [4.432, 6.07, 22.056], [2.68, 8.558, 23.827], [2.217, 4.069, 14.68], [6.394, 8.5, 12.549], [7.812, 0.521, 16.049], [1.349, 9.463, 14.693], [1.125, 2.231, 18.161], [4.697, 7.359, 13.368], [8.314, 0.66, 12.04], [6.568, 4.558, 13.934], [3.56, 0.248, 13.8], [4.503, 1.872, 18.51], [4.821, 7.45, 18.184], [0.668, 1.504, 14.932], [0.815, 3.301, 16.092], [8.139, 8.096, 14.097], [9.404, 4.668, 16.221], [7.368, 4.227, 17.798], [5.136, 8.966, 16.532], [0.933, 10.214, 18.299]]}, "structure_after_r2SCAN": {"cell_angstrom": [10.5, 10.5, 29.0], "elements": "Si O O O O O Si Si Si O O Si O O O O Si O Si O O Si Si O O O Si O O Si O O Si Si O Si O Si O O Si Si Si O O O O O Si O O O O O O O O O Si O O O Si O Si O Si O O O Si O Hf Hf Hf O O O O O O O O O O O O Hf Hf Hf O O Hf Hf Hf O Hf Hf O Hf Hf O O O O O Hf O O O Hf Hf O Hf O O O Hf O Hf O O O O O O O O Hf O O O O O O Hf Hf Hf O Hf O O O O O O Y O O Y Tl Y Tl O O O Y Y O O Y O", "tags": "111000101110100101011000000101000111100011001001010100101011011010010101222211222112211111121122212121211122111121112212211112222212212122211122111111111111111111", "positions_angstrom": [[0.512, 0.166, 14.244], [8.887, 5.191, 9.764], [4.528, 10.128, 9.805], [1.648, 9.165, 5.497], [3.771, 7.743, 5.119], [7.476, 1.032, 5.76], [3.003, 4.954, 13.453], [8.667, 5.42, 8.173], [7.656, 5.228, 10.851], [7.966, 1.742, 18.683], [7.042, 9.451, 15.194], [5.131, 8.196, 5.906], [0.608, 0.28, 12.585], [7.151, 5.95, 8.053], [3.136, 3.356, 7.062], [4.062, 9.895, 18.041], [9.757, 3.975, 6.151], [8.014, 4.875, 12.364], [4.71, 3.02, 7.034], [4.249, 2.983, 10.94], [2.151, 4.025, 9.402], [0.182, 9.459, 6.113], [2.316, 7.725, 5.815], [6.136, 0.165, 7.782], [9.752, 8.157, 5.776], [8.655, 4.036, 7.339], [6.038, 0.501, 6.222], [3.796, 8.891, 12.104], [9.465, 2.635, 5.345], [2.665, 3.394, 10.841], [4.958, 1.707, 6.096], [1.26, 6.576, 5.396], [10.224, 6.617, 5.96], [3.499, 9.141, 10.575], [10.69, 7.187, 15.858], [5.607, 2.835, 10.075], [7.61, 3.118, 15.406], [5.891, 5.716, 7.064], [1.317, 1.88, 8.364], [0.708, 3.971, 6.868], [6.04, 10.475, 9.392], [8.56, 3.655, 16.605], [0.189, 0.71, 8.522], [9.818, 6.382, 7.532], [9.494, 10.143, 14.503], [0.458, 9.828, 7.689], [9.933, 0.17, 5.397], [6.37, 1.382, 10.223], [9.016, 1.282, 6.113], [1.875, 2.016, 11.152], [6.062, 6.858, 5.89], [10.382, 0.584, 10.102], [9.345, 1.273, 7.734], [4.539, 5.926, 7.956], [3.54, 7.71, 9.77], [2.402, 7.455, 7.425], [4.058, 8.634, 14.914], [9.585, 5.311, 5.222], [1.176, 0.571, 11.126], [2.408, 4.466, 12.004], [4.741, 8.423, 7.477], [2.075, 9.918, 10.462], [6.367, 1.162, 18.771], [5.104, 2.772, 8.578], [7.402, 8.282, 11.205], [5.697, 9.625, 5.4], [1.774, 3.389, 7.933], [2.573, 6.544, 13.617], [5.662, 4.224, 6.464], [6.572, 4.077, 10.379], [3.788, 7.325, 8.232], [7.063, 9.34, 9.967], [4.758, 4.738, 23.449], [8.258, 9.991, 23.467], [6.508, 2.074, 22.352], [8.258, 0.959, 22.075], [3.114, 7.562, 20.102], [9.953, 10.125, 20.138], [6.51, 8.696, 23.836], [4.759, 3.485, 21.864], [8.262, 8.74, 21.882], [1.27, 7.482, 18.346], [3.139, 6.726, 16.485], [6.506, 5.885, 23.882], [6.505, 0.64, 23.888], [4.648, 5.072, 13.35], [6.386, 2.274, 20.249], [1.216, 8.881, 19.804], [4.718, 8.924, 19.764], [6.57, 6.144, 18.674], [6.611, 7.609, 20.196], [4.758, 0.958, 22.067], [10.249, 6.323, 17.656], [1.211, 3.777, 19.64], [4.757, 9.992, 23.464], [1.258, 0.959, 22.068], [1.258, 4.74, 23.454], [3.087, 6.265, 18.394], [4.76, 8.738, 21.881], [8.238, 3.521, 19.756], [8.256, 4.738, 23.453], [7.013, 6.741, 10.757], [3.008, 0.642, 23.885], [6.606, 4.804, 20.126], [2.996, 10.118, 20.276], [2.934, 4.821, 19.919], [3.01, 7.328, 22.361], [10.004, 3.446, 23.828], [9.983, 7.624, 20.2], [9.872, 4.76, 19.321], [4.716, 3.651, 19.785], [2.958, 0.912, 18.774], [10.011, 8.698, 23.838], [8.417, 8.802, 19.623], [10.061, 2.36, 20.169], [8.869, 8.484, 11.834], [8.258, 6.214, 22.069], [10.007, 2.077, 22.356], [6.415, 10.184, 19.592], [10.009, 7.329, 22.362], [3.01, 5.887, 23.882], [9.54, 2.358, 16.942], [8.892, 9.94, 17.843], [8.322, 7.145, 18.142], [2.967, 2.357, 20.242], [3.009, 3.446, 23.82], [1.253, 3.486, 21.87], [10.009, 0.641, 23.889], [3.008, 2.075, 22.351], [8.257, 3.486, 21.867], [1.45, 4.968, 17.832], [10.008, 5.886, 23.882], [1.26, 6.211, 22.068], [6.758, 6.628, 14.546], [1.258, 8.737, 21.88], [10.067, 0.943, 18.612], [1.258, 9.993, 23.463], [6.509, 7.329, 22.361], [6.507, 3.444, 23.821], [2.044, 7.658, 15.201], [4.837, 5.026, 18.261], [6.304, 0.564, 17.193], [4.759, 6.211, 22.064], [3.008, 8.699, 23.834], [2.476, 4.086, 14.671], [6.506, 8.611, 12.519], [8.101, 0.611, 16.054], [1.605, 9.561, 14.651], [1.431, 2.33, 18.157], [4.869, 7.415, 13.349], [8.415, 0.695, 12.058], [6.703, 4.622, 14.015], [3.786, 0.304, 13.729], [4.831, 1.981, 18.529], [5.124, 7.556, 18.198], [0.813, 1.569, 14.931], [1.071, 3.366, 16.098], [8.287, 8.19, 14.048], [9.686, 4.769, 16.233], [7.666, 4.316, 17.818], [5.391, 9.059, 16.524], [1.256, 10.316, 18.325]]}, "run_times": ["melt and quench of 2 cells with the learned potential PET-MAD, 64 runs (162 atoms): 1,993 to 5,493 s each on 4 vCPUs (AMD EPYC, Intel Xeon).", "r²SCAN relaxation, 126 runs (162 atoms): 98 to 1,571 s each on 16 vCPUs (AMD EPYC, Intel Xeon).", "HSE06 single point, 3 runs (162 atoms): 834 to 1,563 s each on 16 vCPUs (Intel Xeon)."]}